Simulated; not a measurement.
{"formula": "Cd2Mn3O8", "space_group": "C2/m", "property": "lattice thermal conductivity", "of": {"temperature_K": 300}, "method": {"name": "the phonons' Boltzmann equation with three-phonon, four-phonon and isotope scattering but none by spins, and wave-like tunnelling between branches, on forces from r²SCAN+U", "program": "The DFT code, phono3py 4.13 and FourPhonon 1.3, with our own scripts for the force constants", "known_error": "In our test of r²SCAN near 300 K on 44 crystals that are bonded in three dimensions, it lay typically 13% above single crystals' measured values and 50% above polycrystals', and one in ten was off by a factor of 2. None of those was a metal or a magnet, or held hydrogen."}, "notes": ["The conductivity is a mean over directions, for the perfect lattice as it is at 0 K, whether or not that survives to this temperature.", "The force constants were fitted to the forces in 108 randomly displaced supercells, with Born charges found by perturbation theory with PBEsol+U, on the crystal as relaxed in that, with a U of 3.9 eV on Mn.", "The forces are those of the ferromagnetic state that was calculated, at 0 K. Heat that the spins carry is left out, and so is their scattering of phonons. That scattering would lower the lattice's part, above all where the spins are disordered. In our test at 300 K, MnF₂, MnO and MnTe, and NiO and Fe₂O₃ with a U, came out at 0.7 to 1.4 times their measured conductivities, but Cr₂O₃ at 3.4 times.", "The strongest bonds set the cubic forces' share, which says little of a loosely held atom.", "The carriers' medians are weighted by the heat that each mode carries, and that of the free path needn't be the product of the other two. These medians follow whichever modes still carry the heat, so more scattering can raise them.", "Branches are counted from the lowest at each wavevector.", "The phonons' mesh has 630 wavevectors, and a listed mode's share of the heat is that of all its equivalent wavevectors together. The modes nearest Γ also stand for the longer waves that the mesh misses, so their shares, and those of the lowest frequencies, depend on the mesh.", "Tunnelling between branches is in the conductivity, and is left out of the shares of the heat and of the medians.", "The crystal is taken as perfectly ordered, and any mixing of its elements on one kind of site, as in a solid solution, would usually lower the conductivity, and greatly if their masses differ widely.", "An element's sites are numbered in the order in which the structure lists them.", "The heat capacity and the diffusivity too are the vibrations' alone.", "Wavevectors q are in the reciprocal axes of the conventional cell.", "The remaining notes are on the crystal's structure and ground state.", "In our tests on oxides, the gap in r²SCAN with a U missed measured ones by 0.5 eV on average, and was about as often too wide as too narrow.", "r²SCAN+U can choose the wrong magnetic order, or give one to a crystal that really has none."], "caution": "The crystal's structure or ground state is in some doubt; see the notes after the results.", "values": {"conductivity_W_per_m_K": 10, "conductivity_by_axis_W_per_m_K": {"a": 9.0, "b": 10, "c": 13}, "principal_conductivities_W_per_m_K": [8.2, 10, 13], "isotopically_pure_conductivity_W_per_m_K": 10, "conductivity_in_100_nm_grains_W_per_m_K": 6.0, "conductivity_by_axis_within_one_100_nm_grain_W_per_m_K": {"a": 4.7, "b": 6.2, "c": 7.5}, "frequency_below_which_heat_is_carried_in_100_nm_grains_cm-1": {"50%": 86, "90%": 332}, "percent_of_heat_by_the_lowest_three_branches_in_100_nm_grains": 63, "lattice_thermal_diffusivity_mm2_per_s": 3.8, "isochoric_heat_capacity_MJ_per_m3_K": 2.71, "heat_carriers": {"median_free_path_nm": 64, "median_speed_km_per_s": 3.3, "median_lifetime_ps": 19, "percent_of_heat_capacity_that_carries_half_the_heat": 0.67}, "frequency_below_which_heat_is_carried_cm-1": {"50%": 64, "90%": 243}, "percent_of_heat_by_frequency_cm-1": {"0 to 50": 31, "50 to 100": 44, "100 to 150": 6, "150 to 200": 6, "200 to 250": 4, "250 to 300": 3, "300 to 350": 1, "350 to 400": 2, "over 400": 4}, "percent_of_heat_by_branch": {"1": 20, "2": 32, "3": 26, "4": 1, "5": 1, "6": 0, "7 to 39": 20}, "modes_that_carry_the_most_heat": [{"branch": 3, "at": "q = (1/5, 0, 0)", "equivalent_wavevectors": 2, "frequency_cm-1": 41, "speed_km_per_s": 6.3, "lifetime_ps": 84, "percent_of_heat": 4.3}, {"branch": 2, "at": "q = (1/5, 0, −1/9)", "equivalent_wavevectors": 2, "frequency_cm-1": 29, "speed_km_per_s": 3.5, "lifetime_ps": 170, "percent_of_heat": 3.3}, {"branch": 3, "at": "q = (0, 1/7, 0)", "equivalent_wavevectors": 2, "frequency_cm-1": 54, "speed_km_per_s": 6.0, "lifetime_ps": 49, "percent_of_heat": 3.2}, {"branch": 3, "at": "q = (0, 0, 1/9)", "equivalent_wavevectors": 2, "frequency_cm-1": 52, "speed_km_per_s": 6.3, "lifetime_ps": 46, "percent_of_heat": 3.0}, {"branch": 2, "at": "q = (1/5, 1/7, 0)", "equivalent_wavevectors": 4, "frequency_cm-1": 37, "speed_km_per_s": 3.7, "lifetime_ps": 68, "percent_of_heat": 2.6}, {"branch": 3, "at": "q = (1/5, 1/7, −1/9)", "equivalent_wavevectors": 4, "frequency_cm-1": 74, "speed_km_per_s": 5.5, "lifetime_ps": 25, "percent_of_heat": 2.2}, {"branch": 3, "at": "q = (1/5, 1/7, 0)", "equivalent_wavevectors": 4, "frequency_cm-1": 62, "speed_km_per_s": 5.6, "lifetime_ps": 24, "percent_of_heat": 2.1}, {"branch": 3, "at": "q = (1/5, 0, −1/9)", "equivalent_wavevectors": 2, "frequency_cm-1": 56, "speed_km_per_s": 6.4, "lifetime_ps": 32, "percent_of_heat": 2.1}], "heat_capacity_weighted_anharmonic_linewidth_percent_of_frequency": 1.1, "cubic_forces_at_classical_thermal_displacements_percent_of_harmonic": 14, "four_phonon_percent_of_heat_carrying_phonons_scattering": 5, "tunnelling_percent_of_conductivity": 3}, "structure": {"cell": {"a": 10.789, "b": 5.817, "c": 4.944, "beta": 109.08}, "sites": [["Cd", "4i", 0.2789, 0, 0.8394], ["Mn", "2a", 0, 0, 0], ["Mn", "4h", 0, 0.2585, 0.5], ["O", "4i", 0.0973, 0, 0.4013], ["O", "4i", 0.3966, 0, 0.5483], ["O", "8j", 0.1027, 0.2225, 0.8891]], "relaxed_in": "r²SCAN+U (U = 1.7 eV on Mn)", "starting_structure": "a measured one from the Crystallography Open Database"}, "ground_state": {"method": "r²SCAN+U", "program": "dft", "energy_above_hull_meV_per_atom": 0, "magnetic_order": "ferromagnetic", "kind_of_order_is_decided_in_this_method": false}, "notes_on_the_results": {"notes": ["The direction of the lowest principal value lies 6° from the normal to b and c.", "The conductivity would be 5% higher without four-phonon scattering, and unchanged in the relaxation-time approximation.", "Our own correction for the longest sound waves, which phono3py's mesh samples poorly, gives 16% of the conductivity.", "The grains' walls are taken to scatter every phonon. The conductivity in grains includes 0.26 W/(m K) of tunnelling, which was calculated again with the walls' scattering added to the modes' widths. The values by axis within one grain include tunnelling.", "By the fitted force constants, the lowest optical mode at Γ is 130 cm⁻¹, moving the atoms mostly along c, with 99% of its kinetic energy on Cd; and the lowest mode of the waves that double the cell, at the zone-boundary point q = (1, 0, 0), is 63 cm⁻¹, moving the atoms mostly along b, with 52% of its kinetic energy on Mn (35% on Mn2 and 16% on Mn1), 34% on O (14% on O3 and 10% on O2) and 14% on Cd. A mode can be low because its atoms are heavy, so these shares needn't show which atom is held most loosely.", "A separate calculation of its harmonic spectrum, by frozen waves, found no imaginary mode at its own wavevectors.", "The remaining notes are on the crystal's structure and ground state.", "The magnetic order is undecided, since the lowest states are too close to rank with confidence.", "The gap depends on the order: in r²SCAN+U and on the same k-points, another state, with opposed spins and no net moment, has a gap that is 0.27 eV wider."]}, "run_times": {"this_property": ["Drawing of randomly displaced supercells: 2 s on 4 vCPUs (AMD EPYC).", "r²SCAN+U single point, 69 runs (spin-polarised): from 16 s (52 atoms, 12 k-points) to 51 s (65 atoms, 16 k-points) on 16 vCPUs (AMD EPYC), summing to 31 min.", "r²SCAN+U single point, 37 runs (spin-polarised): from 34 s (39 atoms, 18 k-points) to 3.3 min (65 atoms, 12 k-points) on 4 vCPUs, summing to 49 min.", "r²SCAN+U single point, 6 runs (spin-polarised): from 4 s to 4 s (both of those: 65 atoms, 12 k-points) on one H100 GPU, summing to 23 s.", "PBEsol+U single point (13 atoms, 72 k-points, spin-polarised): 15 s on 4 vCPUs (Intel Xeon Platinum 8488C).", "PBEsol+U single point (13 atoms, 270 k-points, spin-polarised): 9 s on 16 vCPUs (AMD EPYC).", "PBEsol+U relaxation (13 atoms, 72 k-points, spin-polarised, 7 steps): 17 s on 4 vCPUs (AMD EPYC).", "PBEsol+U single point with band energies, 3 runs (13 atoms, 270 k-points, spin-polarised): from 25 s (bands at 38 k-points) to 34 s (bands at 37 k-points) on 4 vCPUs (Intel Xeon), summing to 91 s.", "PBEsol+U DFPT permittivity and Born charges with their ground state (13 atoms, 189 k-points, 320-point k-mesh for the field's response in a reduced basis, spin-polarised): 4.5 min on 16 vCPUs (AMD EPYC).", "phono3py and FourPhonon, phonon Boltzmann transport with three-phonon scattering and randomly sampled four-phonon processes, after a fit of force constants to given forces (13 atoms, 630 three-phonon q-points): 8.4 min on 16 vCPUs (AMD EPYC).", "Together these used 15 vCPU-hours and 23 s of an H100."]}}